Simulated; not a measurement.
{"formula": "BiGeTe3", "space_group": "P-31m", "property": "point defect", "of": {"defect": "I on Te's site"}, "method": {"name": "HSE06 supercell at one k-point, with the atoms held where r²SCAN+rVV10 left them after a search in PBEsol, and corrected for its size", "program": "VASP 6.6.1, with our DFT code for the band gap and the permittivities, our DFT code for the step to the valence-band top, and pydefect 0.10.1 for the correction", "known_error": "Twenty donors' levels were 0.13 eV from measured ones on average, but the eight deeper than 0.1 eV were 0.3 off and the worst 1.2. Any check of this hybrid's levels against measurement, here or in the notes, used r²SCAN's step from the supercell's highest filled level to the valence-band top. None was repeated with the hybrid's own step, which is used here. That step is calculated in our DFT code, and is taken to be the same in VASP."}, "notes": ["Charges from +1 to −1 were calculated, in a supercell of 50 atoms whose images lie 10.3 Å apart. There, at one mean-value k-point, away from Γ, VASP relaxed twelve defect structures with PBEsol, and then, with r²SCAN+rVV10, the best at each charge that the defect held. A relaxation stops, often at its first step in the second functional, once it is predicted to gain under 4 meV more in the first or 8 meV in the second, and that gain is counted. One that runs out of steps may have up to 50 meV left. The size correction (after Kumagai and Oba) uses a static permittivity of 11 to 36 by axis, from our DFT code's perturbation theory with r²SCAN. That functional gives this crystal a direct gap of only 0.54 eV, so the permittivity is a rough one, from a coarse k-mesh that avoids the points of high symmetry.", "Only the nearest neighbours are listed, so longer bonds may be left out.", "The remaining notes are on the crystal's structure and ground state.", "Without spin–orbit coupling, the gap in r²SCAN+rVV10 of a compound of Pb, Bi or Po can be far wider than the real one, as it is in PbTe and Bi₂Te₃.", "With spin–orbit coupling a gap in r²SCAN+rVV10 is usually too narrow, so it needn't be nearer the real one than the gap without."], "structure": {"cell": {"a": 7.359, "c": 7.258}, "sites": [["Bi", "2c", "1/3", "2/3", 0], ["Ge", "2e", 0, 0, 0.1661], ["Te", "6k", 0.3349, 0, 0.277]], "relaxed_in": "r²SCAN+rVV10", "starting_structure": "a calculated one, made by putting other elements into a structure from the Materials Project or the Crystallography Open Database and relaxing it with the learned potential PET-OMat"}, "values": {"host_band_gap_eV": 0.75, "stable_charges": [1, -1], "transition_levels": [{"charges": "+1/-1", "above_valence_band_eV": 0.54, "below_conduction_band_eV": 0.2}]}, "ground_state": {"method": "r²SCAN+rVV10", "program": "our DFT code", "energy_above_hull_meV_per_atom": 0, "magnetic_order": "none"}, "notes_on_the_results": {"notes": ["VASP then ran HSE06 on three of the defect's structures and on the perfect cell, with the atoms held. Those are the states that were stable in r²SCAN or might become so, and the hybrid hasn't tested any other charge. The valence-band top is the perfect cell's highest level, moved by HSE06's own step from its k-point to the true top, and the gap of 0.7 eV is HSE06's by our DFT code. Spin–orbit coupling is left out, and may narrow that gap by up to about 1 eV. The step from the perfect cell's highest filled level to the valence-band top is 0.36 eV, by two HSE06 runs in our DFT code on r²SCAN+rVV10's structures: the perfect supercell at its one k-point, and the crystal's own cell on a k-mesh. Having only one k-point shifts that level, usually downwards through the exact exchange, and counting the step from it cancels that error.", "As the Fermi level rises through the gap, the defect's charge goes from +1 to −1. (+1/−1) lies 0.54 eV above the valence-band top and 0.20 eV below the conduction-band bottom. It takes more than one electron at once (negative U), and there the charge 0 lies 0.20 eV higher by a hydrogen-like estimate.", "Counting from the valence-band top, the study from r²SCAN+rVV10's energies, in the same gap, has (+1/−1) at 0.54 eV.", "At a charge of +1, it has 1 Ge at 2.68 Å, where Te had 1 Ge at 2.59 Å. At a charge of −1, it has 1 Ge at 3.07 Å and 2 Bi at 3.15 to 3.20 Å, where Te had 1 Ge at 2.59 Å and 2 Bi at 3.17 Å, and lies 0.5 Å off the site, and 2 Ge atoms have moved 0.9 to 1.0 Å off their sites."]}, "run_times": {"this_property": ["Our DFT code, r²SCAN single point, 2 runs (10 atoms): 6 s (36 k-points) and 9 s (5×5×5 k-mesh) on 4 vCPUs (AMD EPYC).", "Our DFT code, r²SCAN single point with band energies (10 atoms, 81 k-points, bands at 66 k-points): 9 s on 16 vCPUs (AMD EPYC).", "Our DFT code, r²SCAN single point with band energies, 2 runs (10 atoms, 81 k-points): 10 s (bands at 22 k-points) and 10 s (bands at 21 k-points) on 4 vCPUs (AMD EPYC).", "Our DFT code, HSE06 single point with band energies (10 atoms, 4×4×4 k-mesh, bands at 1 k-point): 49 s on 16 vCPUs (AMD EPYC).", "Our DFT code, r²SCAN single point with band energies (10 atoms, 4×4×4 k-mesh, bands at 4 k-points): 7 s on 4 vCPUs (Intel Xeon Platinum 8488C).", "Our DFT code, r²SCAN DFPT permittivity and Born charges with their ground state (10 atoms, 3×3×3 k-mesh): 6.8 min on 4 vCPUs (Intel Xeon 6975P-C).", "Our DFT code, r²SCAN DFPT Γ-point phonons with their ground state (10 atoms, 3×3×3 k-mesh): 20 min on 4 vCPUs (AMD EPYC 9R45).", "pydefect, finite-size charge corrections, 20 runs: 2 to 3 s each on 4 vCPUs (AMD EPYC), summing to 49 s.", "Our DFT code, HSE06 single point of the perfect supercell for the step to the valence-band top (50 atoms, 1 k-point): 34 s on 16 vCPUs (Intel Xeon).", "Our DFT code, HSE06 single point with band edges for the step to the valence-band top (10 atoms, 64 k-points): 28 s on 16 vCPUs (Intel Xeon).", "Its runs, timed or not, include those on the perfect crystal, and the semilocal search for the defect's structures."]}}